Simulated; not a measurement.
{"material": "amorphous Y₀.₆La₀.₄O₁.₅ on InAs", "family": "amorphous insulators on silicon, germanium and other cubic channels", "design": {"channel": "InAs", "host": "Y", "guest": "La", "share": 0.4, "nitrogen": 0}, "what": "one cell of amorphous Y₀.₆La₀.₄O₁.₅", "formula": "La15Y23O57", "method": "Quenched from the melt with the learned potential PET-MAD, which also gave the vibrations, and relaxed with its cell in r²SCAN (our DFT code). The gap with vibrations is from one snapshot, so its difference from the gap at rest is noisy. A gap is at Γ. It passes over one filled level for every 20 anions, and up to as many empty ones that are spread over fewer than ten atoms. The optical permittivity is from r²SCAN in VASP.", "check_against_measurements": {"summary": "This method failed its check, against internal photoemission from one group on 12 channels and photoemission from seven groups on silicon. Between channels, a change in the insulator's conduction edge over the channel's valence edge was 0.68 eV off (root mean square), where 0.5 was allowed and predicting no change gives 0.70. A change of insulator was 0.69 eV off for electrons, against 0.64, and 0.87 for holes, against 0.92. Without silica, both were about twice as far off as predicting no change. Against internal photoemission, the conduction edges of insulators other than silica lay 0.5 eV too low on silicon, on average, and 0.5 eV too high on germanium. Barriers for holes were 0.7 eV too high on average, and Al₂O₃'s and HfO₂'s on silicon 0.9 to 2.3 eV too high. Nine of the alloy channels weren't compared, SiGe among them. The channel's gap, which the barrier for electrons subtracts, is unchecked, as are the density, the permittivity and the bonds.", "properties": {}}, "caveats": ["By our own rule, a cell is partly crystallised if its cations' strongest Bragg peak is over half a perfect crystal's. Glassy ones have 0.15 to 0.4 of it, and some lie between.", "The hybrid's gaps of these glasses can miss those of real films by about 2 eV either way. Silica's is 9.9 eV against a measured 8.9 (Afanas'ev and Stesmans, 2000)."], "quench_ps": 13.8, "partly_crystallised": true, "density_g_cm3": 5.291, "optical_permittivity_zz": 3.848, "gap_ev": {"r2scan": 3.878, "hse06": 4.844, "dielectric_dependent_pbe0": 5.66, "dielectric_dependent_pbe0_with_vibrations": 5.469}, "cations": {"La": {"anions_around": 6.267, "median_bond_angstrom": 2.467}, "Y": {"anions_around": 5.696, "median_bond_angstrom": 2.258}}, "largest_force_left_ev_angstrom": 0.04, "structure_from_learned_potential": {"lattice_angstrom": [[11.614, 0.0, 0.0], [0.0, 11.614, 0.0], [0.0, 0.0, 11.614]], "sites_fractional": [["La", 0.9316, 0.6656, 0.1525], ["O", 0.9064, 0.2632, 0.4491], ["La", 0.2776, 0.6968, 0.0263], ["La", 0.8013, 0.9122, 0.9941], ["O", 0.395, 0.2553, 0.2178], ["La", 0.6311, 0.6731, 0.8295], ["La", 0.4501, 0.9213, 0.9502], ["O", 0.7754, 0.673, 0.0109], ["O", 0.6675, 0.3652, 0.7093], ["Y", 0.5117, 0.1771, 0.4615], ["O", 0.7697, 0.6857, 0.2714], ["O", 0.1348, 0.6249, 0.1767], ["O", 0.9922, 0.9981, 0.9322], ["Y", 0.5216, 0.4275, 0.6146], ["O", 0.2821, 0.0148, 0.662], ["Y", 0.2463, 0.4378, 0.5087], ["O", 0.4053, 0.3374, 0.4748], ["La", 0.1427, 0.9198, 0.7991], ["O", 0.6639, 0.3085, 0.4516], ["O", 0.6205, 0.8773, 0.0705], ["O", 0.9285, 0.2834, 0.6972], ["Y", 0.1032, 0.944, 0.0804], ["O", 0.8133, 0.8044, 0.8145], ["Y", 0.4685, 0.9426, 0.6622], ["Y", 0.9673, 0.9355, 0.4617], ["Y", 0.7177, 0.8318, 0.3835], ["O", 0.3101, 0.8085, 0.8458], ["Y", 0.9779, 0.6502, 0.5566], ["O", 0.4547, 0.0745, 0.0806], ["O", 0.5807, 0.5611, 0.4878], ["O", 0.0864, 0.7356, 0.705], ["Y", 0.301, 0.1671, 0.783], ["O", 0.4639, 0.068, 0.8176], ["O", 0.2151, 0.5545, 0.8976], ["La", 0.4198, 0.4361, 0.9155], ["O", 0.4335, 0.3035, 0.7492], ["O", 0.1552, 0.3497, 0.2387], ["O", 0.3596, 0.7955, 0.5915], ["Y", 0.2487, 0.9281, 0.4915], ["Y", 0.1527, 0.45, 0.0809], ["O", 0.3619, 0.0627, 0.4089], ["O", 0.4746, 0.5585, 0.7451], ["La", 0.4175, 0.4462, 0.2676], ["O", 0.8919, 0.4623, 0.219], ["O", 0.1756, 0.0885, 0.186], ["La", 0.9666, 0.6698, 0.8587], ["O", 0.8746, 0.5099, 0.4705], ["O", 0.3265, 0.8188, 0.359], ["Y", 0.0064, 0.403, 0.3591], ["O", 0.9264, 0.5345, 0.7102], ["O", 0.9868, 0.514, 0.993], ["O", 0.1125, 0.0572, 0.4445], ["La", 0.8212, 0.3851, 0.0466], ["O", 0.5762, 0.8504, 0.7857], ["O", 0.0982, 0.7861, 0.9651], ["O", 0.3355, 0.5007, 0.1001], ["O", 0.14, 0.2967, 0.4687], ["Y", 0.5992, 0.2003, 0.7944], ["O", 0.5855, 0.0929, 0.615], ["Y", 0.47, 0.7166, 0.4577], ["O", 0.3387, 0.5765, 0.4079], ["O", 0.8507, 0.7943, 0.5229], ["O", 0.1018, 0.5492, 0.4433], ["O", 0.7529, 0.0735, 0.8379], ["Y", 0.1959, 0.6827, 0.3437], ["Y", 0.2887, 0.1692, 0.0667], ["O", 0.754, 0.2433, 0.1746], ["La", 0.7156, 0.4987, 0.3494], ["Y", 0.9316, 0.1431, 0.8318], ["O", 0.5044, 0.6622, 0.9772], ["La", 0.4403, 0.945, 0.2479], ["O", 0.2441, 0.0447, 0.9312], ["La", 0.2818, 0.6544, 0.7229], ["La", 0.0746, 0.3948, 0.8088], ["O", 0.9414, 0.0196, 0.6351], ["O", 0.5909, 0.1049, 0.3072], ["Y", 0.8173, 0.383, 0.5995], ["O", 0.2117, 0.4644, 0.6805], ["O", 0.5727, 0.2991, 0.9688], ["O", 0.5917, 0.5017, 0.19], ["O", 0.1173, 0.1867, 0.7501], ["O", 0.5526, 0.7779, 0.2934], ["O", 0.9393, 0.8684, 0.1422], ["Y", 0.5678, 0.2073, 0.1382], ["O", 0.8155, 0.9922, 0.3728], ["O", 0.0958, 0.7989, 0.4535], ["O", 0.949, 0.2831, 0.9501], ["Y", 0.0372, 0.1816, 0.5752], ["Y", 0.7694, 0.1744, 0.3474], ["La", 0.7526, 0.9312, 0.6731], ["O", 0.2501, 0.3125, 0.9469], ["Y", 0.224, 0.1854, 0.3376], ["O", 0.3022, 0.8736, 0.111], ["O", 0.5973, 0.8527, 0.53], ["Y", 0.6208, 0.691, 0.1307]]}, "structure_after_r2scan": {"lattice_angstrom": [[11.641, -0.286, -0.392], [-0.286, 11.575, 0.034], [-0.392, 0.034, 11.76]], "sites_fractional": [["La", 0.9067, 0.6615, 0.1554], ["O", 0.9086, 0.2501, 0.4515], ["La", 0.2716, 0.6899, 0.0184], ["La", 0.803, 0.9187, 0.9918], ["O", 0.3688, 0.2477, 0.2264], ["La", 0.6289, 0.691, 0.8443], ["La", 0.4471, 0.94, 0.9538], ["O", 0.7513, 0.7102, 0.0218], ["O", 0.6835, 0.374, 0.7037], ["Y", 0.5109, 0.1904, 0.4644], ["O", 0.7459, 0.6792, 0.2711], ["O", 0.1191, 0.6285, 0.1686], ["O", 0.0002, 0.001, 0.937], ["Y", 0.5314, 0.4425, 0.6223], ["O", 0.2874, 0.0104, 0.6614], ["Y", 0.2537, 0.4384, 0.5051], ["O", 0.4138, 0.3493, 0.4802], ["La", 0.1385, 0.9257, 0.7923], ["O", 0.6759, 0.3059, 0.4527], ["O", 0.6175, 0.8995, 0.0759], ["O", 0.9351, 0.267, 0.6958], ["Y", 0.1069, 0.928, 0.079], ["O", 0.8187, 0.8032, 0.8121], ["Y", 0.4777, 0.9499, 0.6658], ["Y", 0.9643, 0.9228, 0.4587], ["Y", 0.7093, 0.8099, 0.4043], ["O", 0.3149, 0.8061, 0.8495], ["Y", 0.9851, 0.6426, 0.5509], ["O", 0.4469, 0.0947, 0.0827], ["O", 0.5852, 0.576, 0.483], ["O", 0.0966, 0.7367, 0.6959], ["Y", 0.3185, 0.1705, 0.7787], ["O", 0.4782, 0.0774, 0.8159], ["O", 0.1503, 0.5501, 0.9007], ["La", 0.4456, 0.4319, 0.9174], ["O", 0.4572, 0.31, 0.7478], ["O", 0.1436, 0.3575, 0.2421], ["O", 0.3638, 0.7963, 0.5899], ["Y", 0.246, 0.9291, 0.4912], ["Y", 0.1101, 0.4539, 0.0768], ["O", 0.3556, 0.0685, 0.4135], ["O", 0.4861, 0.5655, 0.7514], ["La", 0.3831, 0.4402, 0.255], ["O", 0.8771, 0.4524, 0.221], ["O", 0.174, 0.0812, 0.178], ["La", 0.9723, 0.6586, 0.8502], ["O", 0.873, 0.4991, 0.4631], ["O", 0.3176, 0.8247, 0.3612], ["Y", 0.9989, 0.3964, 0.3617], ["O", 0.9539, 0.5186, 0.6969], ["O", 0.9316, 0.5319, 0.006], ["O", 0.1071, 0.0515, 0.4399], ["La", 0.818, 0.3597, 0.0483], ["O", 0.5845, 0.868, 0.7993], ["O", 0.1, 0.789, 0.9486], ["O", 0.3054, 0.4905, 0.0827], ["O", 0.1431, 0.2919, 0.4723], ["Y", 0.6186, 0.208, 0.7907], ["O", 0.5895, 0.1026, 0.6162], ["Y", 0.4624, 0.7211, 0.4565], ["O", 0.3334, 0.58, 0.3986], ["O", 0.8551, 0.7789, 0.5277], ["O", 0.1038, 0.5449, 0.4436], ["O", 0.7748, 0.0887, 0.8398], ["Y", 0.1874, 0.6818, 0.3374], ["Y", 0.2807, 0.1733, 0.0592], ["O", 0.7559, 0.2209, 0.1789], ["La", 0.7009, 0.4886, 0.3477], ["Y", 0.9564, 0.1565, 0.8498], ["O", 0.4935, 0.6557, 0.991], ["La", 0.4287, 0.9605, 0.2532], ["O", 0.2575, 0.0438, 0.9224], ["La", 0.2873, 0.6679, 0.7183], ["La", 0.1012, 0.3921, 0.7848], ["O", 0.959, 0.9995, 0.6315], ["O", 0.5775, 0.1187, 0.3115], ["Y", 0.8256, 0.3721, 0.5952], ["O", 0.2467, 0.4681, 0.6793], ["O", 0.6122, 0.3098, 0.9685], ["O", 0.5658, 0.4222, 0.1951], ["O", 0.1275, 0.176, 0.7502], ["O", 0.54, 0.7902, 0.2987], ["O", 0.942, 0.8636, 0.1365], ["Y", 0.5655, 0.2314, 0.1503], ["O", 0.7998, 0.9771, 0.3875], ["O", 0.0893, 0.7914, 0.4424], ["O", 0.9989, 0.3037, 0.9673], ["Y", 0.0404, 0.17, 0.5752], ["Y", 0.7631, 0.1592, 0.3529], ["La", 0.7666, 0.9336, 0.6756], ["O", 0.2909, 0.3015, 0.9188], ["Y", 0.2118, 0.1815, 0.3314], ["O", 0.305, 0.8654, 0.1087], ["O", 0.6018, 0.8526, 0.5454], ["Y", 0.607, 0.7257, 0.1347]]}, "run_times": ["r²SCAN and HSE06 on the channel's crystal in our DFT code (8 atoms): 52 s on 16 vCPUs (AMD EPYC).", "melt, quench and vibrations of the glass with PET-MAD, 6 runs (95 atoms): 1,734 to 2,114 s each on 4 vCPUs (AMD EPYC).", "r²SCAN relaxation of the glass in our DFT code, 6 runs (95 atoms): 116 to 530 s each on 16 vCPUs (AMD EPYC, Intel Xeon).", "levels of the glass in our DFT code, once with HSE06 and twice with dielectric-dependent PBE0, 6 runs (95 atoms): 254 to 1,457 s each on 16 vCPUs (AMD EPYC, Intel Xeon).", "melt and quench of the insulator on the channel with PET-MAD, 10 runs (245 atoms): 675 to 1,575 s each on 16 vCPUs (AMD EPYC, Intel Xeon).", "r²SCAN relaxation of the stack in our DFT code, 10 runs (245 atoms): 369 to 1,183 s each on 16 vCPUs (AMD EPYC, Intel Xeon)."]}